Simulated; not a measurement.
{"formula": "V4Ru5Ir", "space_group": "C2/m", "property": "relaxed structure and formation energy", "method": {"name": "r²SCAN", "program": "dft", "known_error": "On alloys and other crystals with few anions or none in our tests, it missed measured formation enthalpies by 0.05 eV per atom and volumes by 1.5% on average. Its competing phases and elements may have used any of our builds. Put on one zero, their energies agreed within 0.13 meV per atom in nine of ten, but about one magnetic run in fifty ended in another state."}, "notes": ["A learned potential took the relaxation's first steps, and DFT finished it. No distortion of lower symmetry was looked for, except any that an order of spins or orbitals brings, so the crystal may be unstable against one.", "The values with spin–orbit coupling rest on a further run, with no atom moved. All the others leave it out.", "The hull is built from a list of measured and predicted phases of these elements, in the same method. Most of those were relaxed by a learned potential and then loosely by DFT, which in a few left the potential's cell as it was.", "In our tests the cohesive energies of 22 transition metals missed by 0.4 eV per atom on average, and a compound carries its elements' errors in proportion.", "The states at the Fermi level are averaged over about 0.1 eV.", "A label such as V1 counts that element's sites, in the structure's order.", "The formation energy is relative to bcc V, hcp Ru and fcc Ir.", "Our list of phases has no other structure of this formula, so none was compared."], "structure": {"cell": {"a": 13.705, "b": 3.993, "c": 5.266, "beta": 110.26}, "sites": [["V", "4i", 0.1981, 0, 0.6375], ["V", "4i", 0.4128, 0, 0.1507], ["Ru", "2a", 0, 0, 0], ["Ru", "4i", 0.2079, 0, 0.1286], ["Ru", "4i", 0.3861, 0, 0.6449], ["Ir", "2c", 0, 0, 0.5]], "relaxed_in": "r²SCAN", "before_relaxation": {"source": "a calculated one from the Alexandria database", "space_group": "C2/m", "cell": {"a": 13.795, "b": 4.021, "c": 5.311, "beta": 110.01}, "sites": [["V", "4i", 0.1985, 0, 0.6393], ["V", "4i", 0.4126, 0, 0.1514], ["Ru", "2a", 0, 0, 0], ["Ru", "4i", 0.2079, 0, 0.1296], ["Ru", "4i", 0.3867, 0, 0.6453], ["Ir", "2c", 0, 0, 0.5]]}}, "values": {"formation_energy_eV_per_atom": -0.321, "energy_above_hull_meV_per_atom": 33, "cohesive_energy_eV_per_atom": 6.05, "band_gap_eV": 0.0, "states_at_fermi_level_per_eV_per_atom": 0.65, "unenhanced_sommerfeld_coefficient_mJ_per_K2_per_mol_of_atoms": 1.52, "density_g_per_cm3": 11.07, "volume_Å3_per_atom": 13.52, "magnetic_order": "none", "formation_energy_with_spin_orbit_eV_per_atom": -0.321, "band_gap_with_spin_orbit_eV": 0.0, "states_at_fermi_level_with_spin_orbit_per_eV_per_atom": 0.65, "dimensions_of_bonding": 3, "is_polar": false, "nearest_neighbours_Å": {"V–Ru": 2.46, "V–Ir": 2.56}, "neighbours": {"V1": "7 Ru at 2.46 to 2.73 Å, 1 Ir at 2.56 Å and 5 V (2 at 2.95, 2 at 3.09 and 1 at 3.23 Å)", "V2": "8 Ru at 2.56 to 2.77 Å, 2 Ir at 2.70 Å and 4 V (2 at 2.95, 1 at 3.23 and 1 at 3.29 Å)", "Ru1": "4 V at 2.59 Å, 2 Ir at 2.63 Å and 6 Ru (2 at 2.69 and 4 at 2.81 Å) [cuboctahedron]", "Ru2": "7 V at 2.46 to 2.77 Å and 6 Ru at 2.69 to 2.96 Å", "Ru3": "6 V at 2.52 to 2.75 Å, 2 Ir at 2.80 Å and 5 Ru (2 at 2.81, 2 at 2.85 and 1 at 2.96 Å)", "Ir": "6 V (2 at 2.56 and 4 at 2.70 Å) and 6 Ru (2 at 2.63 and 4 at 2.80 Å) [cuboctahedron]"}, "shortest_distances_of_other_pairs_Å": {"Ir–Ir": 3.99}, "lowest_mixture_of_other_formulas": [{"formula": "V3Ru5", "space_group": "Pbam", "share_of_atoms": 0.8, "formation_energy_eV_per_atom": -0.29, "structure_is_by_analogy": true}, {"formula": "VIr", "space_group": "Cmmm", "share_of_atoms": 0.2, "formation_energy_eV_per_atom": -0.605, "structure_is_from": "the Materials Project"}], "energy_above_that_mixture_meV_per_atom": 33}, "notes_on_the_results": {"notes": ["The relaxed crystal is itself among the listed phases, one from Alexandria.", "No lower state came from starting with parallel or opposed spins."]}, "run_times": {"relaxation_and_ground_state": ["The learned potential PET-OMat, first guess at the structure, which DFT may not use (10 atoms): 10 s on 4 vCPUs (AMD EPYC).", "r²SCAN single point, 5 runs (10 atoms): from 13 s (243 k-points, light settings) to 18 s (72 k-points, spin-polarised) on 4 vCPUs (AMD EPYC), summing to 75 s.", "r²SCAN single point, 9 runs: from 9 s (10 atoms, 243 k-points, spin-polarised, light settings) to 36 s (20 atoms, 144 k-points, spin-polarised, light settings) on 16 vCPUs (AMD EPYC), summing to 2.8 min.", "r²SCAN relaxation (10 atoms, 315 k-points, 6 steps): 15 s on 16 vCPUs (AMD EPYC).", "r²SCAN single point with band energies (10 atoms, 320 k-points, bands at 432 k-points): 23 s on 16 vCPUs (AMD EPYC).", "r²SCAN single point with density of states (10 atoms, 144 k-points, 1,152-point k-mesh for the density of states): 16 s on 16 vCPUs (AMD EPYC).", "r²SCAN+SOC single point with density of states (10 atoms, 144 k-points, 1,152-point k-mesh for the density of states): 39 s on 16 vCPUs (AMD EPYC).", "Together these used 75 vCPU-minutes."]}}